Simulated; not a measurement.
{"formula": "Cs2Li14Pb3O14", "space_group": "Immm", "property": "infrared spectrum", "method": {"name": "r²SCAN, from the harmonic vibrations at Γ and the Born charges", "program": "dft", "known_error": "In our tests of r²SCAN on 200 measured infrared and Raman lines of 41 crystals, half of the frequencies were within 1.6% and nine in ten within 7%, soft ones worst, but no intensity was compared with a measurement."}, "notes": ["By symmetry, the optical modes are 15Ag + 10B1g + 11B2g + 12B3g, seen in Raman spectra alone; 15B1u + 14B2u + 12B3u, seen in infrared spectra alone; and 7Au, seen in neither.", "Only a few kinds of bond are examined in naming a mode's motion, so it may also stretch others.", "The lines are at their harmonic, transverse frequencies. Stability away from Γ wasn't calculated. Intensities are areas, averaged over directions and for a mole of the formula as it's written. A relative one has the largest as 100, and is null where symmetry forbids the line. Brackets give the direction of the field that is absorbed. Only the main shares of the kinetic energy are given.", "The values leave out spin–orbit coupling.", "The remaining notes are on the crystal's structure and ground state.", "The gap in r²SCAN is typically 20 to 30% too narrow, by our tests."], "caution": "Some of these results are doubtful; see the notes after them.", "values": {"infrared_active_lines": 41, "strongest_line_cm-1": 454, "its_intensity_km_per_mol": 2509, "total_intensity_km_per_mol": 17606, "highest_polar_longitudinal_frequency_cm-1": 679, "lines": [{"frequency_cm-1": 50, "symmetry": "B1g", "relative_intensity": null, "raman_active": true, "kinetic_energy": "Cs 96%"}, {"frequency_cm-1": 62, "symmetry": "B3u (∥ a)", "relative_intensity": 1, "raman_active": false, "kinetic_energy": "Cs 77%, Pb 16%"}, {"frequency_cm-1": 69, "symmetry": "B2g", "relative_intensity": null, "raman_active": true, "kinetic_energy": "Cs 91%"}, {"frequency_cm-1": 70, "symmetry": "B2u (∥ b)", "relative_intensity": 2, "raman_active": false, "kinetic_energy": "Cs 76%, Pb 19%"}, {"frequency_cm-1": 91, "symmetry": "B1u (∥ c)", "relative_intensity": 2, "raman_active": false, "kinetic_energy": "Cs 75%, Pb 17%"}, {"frequency_cm-1": 96, "symmetry": "B3g", "relative_intensity": null, "raman_active": true, "kinetic_energy": "Pb 83%"}, {"frequency_cm-1": 96, "symmetry": "B2u (∥ b)", "relative_intensity": 0, "raman_active": false, "kinetic_energy": "Pb 93%"}, {"frequency_cm-1": 108, "symmetry": "Ag", "relative_intensity": null, "raman_active": true, "kinetic_energy": "Pb 65%, Cs 32%"}, {"frequency_cm-1": 112, "symmetry": "B2g", "relative_intensity": null, "raman_active": true, "kinetic_energy": "Pb 80%"}, {"frequency_cm-1": 121, "symmetry": "B3u (∥ a)", "relative_intensity": 0, "raman_active": false, "kinetic_energy": "Pb 90%"}, {"frequency_cm-1": 128, "symmetry": "Ag", "relative_intensity": null, "raman_active": true, "kinetic_energy": "Cs 68%, Pb 28%"}, {"frequency_cm-1": 131, "symmetry": "B1g", "relative_intensity": null, "raman_active": true, "kinetic_energy": "O 50%, Li 48%"}, {"frequency_cm-1": 148, "symmetry": "B1u (∥ c)", "relative_intensity": 0, "raman_active": false, "kinetic_energy": "Pb 88%"}, {"frequency_cm-1": 166, "symmetry": "B3g", "relative_intensity": null, "raman_active": true, "kinetic_energy": "O 58%, Li 34%"}, {"frequency_cm-1": 183, "symmetry": "B1u (∥ c)", "relative_intensity": 46, "raman_active": false, "kinetic_energy": "O 54%, Pb 32%"}, {"frequency_cm-1": 198, "symmetry": "B2u (∥ b)", "relative_intensity": 0, "raman_active": false, "kinetic_energy": "O 66%, Li 33%"}, {"frequency_cm-1": 208, "symmetry": "B3g", "relative_intensity": null, "raman_active": true, "kinetic_energy": "O 71%, Li 28%"}, {"frequency_cm-1": 215, "symmetry": "B1g", "relative_intensity": null, "raman_active": true, "kinetic_energy": "O 54%, Li 46%", "motion": "stretches Li–O"}, {"frequency_cm-1": 227, "symmetry": "B2g", "relative_intensity": null, "raman_active": true, "kinetic_energy": "O 79%, Li 21%"}, {"frequency_cm-1": 232, "symmetry": "Au", "relative_intensity": null, "raman_active": false, "kinetic_energy": "Li 73%, O 27%"}, {"frequency_cm-1": 232, "symmetry": "B2u (∥ b)", "relative_intensity": 3, "raman_active": false, "kinetic_energy": "Li 77%, O 16%"}, {"frequency_cm-1": 233, "symmetry": "B3u (∥ a)", "relative_intensity": 5, "raman_active": false, "kinetic_energy": "O 67%, Li 21%"}, {"frequency_cm-1": 234, "symmetry": "B2u (∥ b)", "relative_intensity": 27, "raman_active": false, "kinetic_energy": "O 55%, Li 26%, Pb 18%"}, {"frequency_cm-1": 235, "symmetry": "Ag", "relative_intensity": null, "raman_active": true, "kinetic_energy": "O 70%, Li 27%"}, {"frequency_cm-1": 240, "symmetry": "B2g", "relative_intensity": null, "raman_active": true, "kinetic_energy": "O 79%, Li 19%", "motion": "stretches Li–O"}, {"frequency_cm-1": 240, "symmetry": "B3g", "relative_intensity": null, "raman_active": true, "kinetic_energy": "O 56%, Li 42%"}, {"frequency_cm-1": 250, "symmetry": "B3u (∥ a)", "relative_intensity": 2, "raman_active": false, "kinetic_energy": "Li 48%, O 39%"}, {"frequency_cm-1": 256, "symmetry": "B1g", "relative_intensity": null, "raman_active": true, "kinetic_energy": "O 82%, Li 18%"}, {"frequency_cm-1": 265, "symmetry": "Au", "relative_intensity": null, "raman_active": false, "kinetic_energy": "Li 52%, O 48%"}, {"frequency_cm-1": 265, "symmetry": "B1u (∥ c)", "relative_intensity": 20, "raman_active": false, "kinetic_energy": "O 62%, Li 35%", "motion": "stretches Li–O"}, {"frequency_cm-1": 275, "symmetry": "B1u (∥ c)", "relative_intensity": 2, "raman_active": false, "kinetic_energy": "O 80%, Li 19%"}, {"frequency_cm-1": 292, "symmetry": "B2g", "relative_intensity": null, "raman_active": true, "kinetic_energy": "O 57%, Li 43%"}, {"frequency_cm-1": 296, "symmetry": "B2u (∥ b)", "relative_intensity": 0, "raman_active": false, "kinetic_energy": "O 85%"}, {"frequency_cm-1": 298, "symmetry": "B3g", "relative_intensity": null, "raman_active": true, "kinetic_energy": "Li 67%, O 33%", "motion": "stretches Li–O"}, {"frequency_cm-1": 299, "symmetry": "Ag", "relative_intensity": null, "raman_active": true, "kinetic_energy": "O 95%"}, {"frequency_cm-1": 300, "symmetry": "Au", "relative_intensity": null, "raman_active": false, "kinetic_energy": "O 85%, Li 15%"}, {"frequency_cm-1": 310, "symmetry": "B1u (∥ c)", "relative_intensity": 40, "raman_active": false, "kinetic_energy": "O 51%, Li 49%"}, {"frequency_cm-1": 310, "symmetry": "B3g", "relative_intensity": null, "raman_active": true, "kinetic_energy": "O 58%, Li 41%"}, {"frequency_cm-1": 317, "symmetry": "Ag", "relative_intensity": null, "raman_active": true, "kinetic_energy": "Li 69%, O 31%"}, {"frequency_cm-1": 321, "symmetry": "B2u (∥ b)", "relative_intensity": 0, "raman_active": false, "kinetic_energy": "O 75%, Li 24%"}, {"frequency_cm-1": 324, "symmetry": "B2g", "relative_intensity": null, "raman_active": true, "kinetic_energy": "O 76%, Li 24%"}, {"frequency_cm-1": 325, "symmetry": "B3u (∥ a)", "relative_intensity": 5, "raman_active": false, "kinetic_energy": "Li 50%, O 45%"}, {"frequency_cm-1": 338, "symmetry": "B1u (∥ c)", "relative_intensity": 8, "raman_active": false, "kinetic_energy": "O 84%, Li 15%"}, {"frequency_cm-1": 345, "symmetry": "Au", "relative_intensity": null, "raman_active": false, "kinetic_energy": "O 97%"}, {"frequency_cm-1": 349, "symmetry": "B1g", "relative_intensity": null, "raman_active": true, "kinetic_energy": "O 80%, Li 20%"}, {"frequency_cm-1": 362, "symmetry": "Ag", "relative_intensity": null, "raman_active": true, "kinetic_energy": "O 54%, Li 46%"}, {"frequency_cm-1": 362, "symmetry": "B2u (∥ b)", "relative_intensity": 24, "raman_active": false, "kinetic_energy": "Li 67%, O 31%"}, {"frequency_cm-1": 365, "symmetry": "B1g", "relative_intensity": null, "raman_active": true, "kinetic_energy": "Li 66%, O 34%", "motion": "stretches Li–O"}, {"frequency_cm-1": 381, "symmetry": "Au", "relative_intensity": null, "raman_active": false, "kinetic_energy": "Li 81%, O 19%", "motion": "stretches Li–O"}, {"frequency_cm-1": 384, "symmetry": "B3u (∥ a)", "relative_intensity": 47, "raman_active": false, "kinetic_energy": "O 73%, Li 27%", "motion": "stretches Li–O"}, {"frequency_cm-1": 392, "symmetry": "B2u (∥ b)", "relative_intensity": 31, "raman_active": false, "kinetic_energy": "Li 79%, O 21%", "motion": "stretches Li–O"}, {"frequency_cm-1": 402, "symmetry": "Ag", "relative_intensity": null, "raman_active": true, "kinetic_energy": "O 76%, Li 23%"}, {"frequency_cm-1": 410, "symmetry": "B3u (∥ a)", "relative_intensity": 8, "raman_active": false, "kinetic_energy": "O 55%, Li 44%"}, {"frequency_cm-1": 416, "symmetry": "B3g", "relative_intensity": null, "raman_active": true, "kinetic_energy": "Li 86%", "motion": "stretches Li–O"}, {"frequency_cm-1": 417, "symmetry": "B2g", "relative_intensity": null, "raman_active": true, "kinetic_energy": "O 77%, Li 22%"}, {"frequency_cm-1": 424, "symmetry": "B1u (∥ c)", "relative_intensity": 3, "raman_active": false, "kinetic_energy": "Li 53%, O 44%"}, {"frequency_cm-1": 428, "symmetry": "B2g", "relative_intensity": null, "raman_active": true, "kinetic_energy": "Li 63%, O 33%"}, {"frequency_cm-1": 431, "symmetry": "B2u (∥ b)", "relative_intensity": 8, "raman_active": false, "kinetic_energy": "O 70%, Li 28%"}, {"frequency_cm-1": 437, "symmetry": "Ag", "relative_intensity": null, "raman_active": true, "kinetic_energy": "Li 75%, O 24%"}, {"frequency_cm-1": 442, "symmetry": "B1g", "relative_intensity": null, "raman_active": true, "kinetic_energy": "Li 62%, O 38%", "motion": "stretches Li–O"}, {"frequency_cm-1": 448, "symmetry": "Ag", "relative_intensity": null, "raman_active": true, "kinetic_energy": "O 66%, Li 34%", "motion": "stretches Li–O"}, {"frequency_cm-1": 454, "symmetry": "B1u (∥ c)", "relative_intensity": 100, "raman_active": false, "kinetic_energy": "Li 53%, O 46%", "motion": "stretches Li–O"}, {"frequency_cm-1": 457, "symmetry": "B3g", "relative_intensity": null, "raman_active": true, "kinetic_energy": "Li 64%, O 35%", "motion": "stretches Li–O"}, {"frequency_cm-1": 458, "symmetry": "B1g", "relative_intensity": null, "raman_active": true, "kinetic_energy": "Li 51%, O 49%"}, {"frequency_cm-1": 463, "symmetry": "B1u (∥ c)", "relative_intensity": 0, "raman_active": false, "kinetic_energy": "O 70%, Li 29%"}, {"frequency_cm-1": 470, "symmetry": "B3g", "relative_intensity": null, "raman_active": true, "kinetic_energy": "O 79%, Li 17%"}, {"frequency_cm-1": 472, "symmetry": "B2u (∥ b)", "relative_intensity": 36, "raman_active": false, "kinetic_energy": "Li 53%, O 45%", "motion": "stretches Li–O"}, {"frequency_cm-1": 477, "symmetry": "B1u (∥ c)", "relative_intensity": 2, "raman_active": false, "kinetic_energy": "Li 84%, O 16%", "motion": "stretches Li–O"}, {"frequency_cm-1": 492, "symmetry": "B3g", "relative_intensity": null, "raman_active": true, "kinetic_energy": "O 53%, Li 46%"}, {"frequency_cm-1": 494, "symmetry": "B3u (∥ a)", "relative_intensity": 3, "raman_active": false, "kinetic_energy": "O 78%, Li 15%"}, {"frequency_cm-1": 495, "symmetry": "Au", "relative_intensity": null, "raman_active": false, "kinetic_energy": "Li 87%", "motion": "stretches Li–O"}, {"frequency_cm-1": 505, "symmetry": "B2g", "relative_intensity": null, "raman_active": true, "kinetic_energy": "O 61%, Li 35%", "motion": "stretches Li–O"}, {"frequency_cm-1": 505, "symmetry": "B3u (∥ a)", "relative_intensity": 72, "raman_active": false, "kinetic_energy": "O 66%, Li 30%"}, {"frequency_cm-1": 506, "symmetry": "B1u (∥ c)", "relative_intensity": 0, "raman_active": false, "kinetic_energy": "O 70%, Li 29%"}, {"frequency_cm-1": 507, "symmetry": "B1g", "relative_intensity": null, "raman_active": true, "kinetic_energy": "Li 92%", "motion": "stretches Li–O"}, {"frequency_cm-1": 507, "symmetry": "B2u (∥ b)", "relative_intensity": 24, "raman_active": false, "kinetic_energy": "O 56%, Li 43%", "motion": "stretches Li–O"}, {"frequency_cm-1": 510, "symmetry": "Ag", "relative_intensity": null, "raman_active": true, "kinetic_energy": "Li 51%, O 48%"}, {"frequency_cm-1": 516, "symmetry": "Ag", "relative_intensity": null, "raman_active": true, "kinetic_energy": "O 69%, Li 31%"}, {"frequency_cm-1": 517, "symmetry": "Au", "relative_intensity": null, "raman_active": false, "kinetic_energy": "Li 88%", "motion": "stretches Li–O"}, {"frequency_cm-1": 520, "symmetry": "B2u (∥ b)", "relative_intensity": 55, "raman_active": false, "kinetic_energy": "Li 68%, O 32%", "motion": "stretches Li–O"}, {"frequency_cm-1": 534, "symmetry": "B3u (∥ a)", "relative_intensity": 89, "raman_active": false, "kinetic_energy": "Li 77%, O 23%", "motion": "stretches Li–O"}, {"frequency_cm-1": 536, "symmetry": "B3g", "relative_intensity": null, "raman_active": true, "kinetic_energy": "Li 74%, O 26%", "motion": "stretches Li–O"}, {"frequency_cm-1": 541, "symmetry": "B2g", "relative_intensity": null, "raman_active": true, "kinetic_energy": "Li 90%", "motion": "stretches Li–O"}, {"frequency_cm-1": 545, "symmetry": "B3u (∥ a)", "relative_intensity": 2, "raman_active": false, "kinetic_energy": "Li 83%, O 17%", "motion": "stretches Li–O"}, {"frequency_cm-1": 547, "symmetry": "B2u (∥ b)", "relative_intensity": 15, "raman_active": false, "kinetic_energy": "Li 76%, O 21%", "motion": "stretches Li–O"}, {"frequency_cm-1": 552, "symmetry": "B1g", "relative_intensity": null, "raman_active": true, "kinetic_energy": "Li 96%", "motion": "stretches Li–O"}, {"frequency_cm-1": 558, "symmetry": "B1u (∥ c)", "relative_intensity": 15, "raman_active": false, "kinetic_energy": "Li 67%, O 33%", "motion": "stretches Li–O"}, {"frequency_cm-1": 558, "symmetry": "Ag", "relative_intensity": null, "raman_active": true, "kinetic_energy": "Li 61%, O 39%", "motion": "stretches Li–O"}, {"frequency_cm-1": 560, "symmetry": "B3g", "relative_intensity": null, "raman_active": true, "kinetic_energy": "Li 89%", "motion": "stretches Li–O"}, {"frequency_cm-1": 577, "symmetry": "Ag", "relative_intensity": null, "raman_active": true, "kinetic_energy": "Li 89%", "motion": "stretches Li–O"}, {"frequency_cm-1": 579, "symmetry": "B2g", "relative_intensity": null, "raman_active": true, "kinetic_energy": "Li 81%, O 19%", "motion": "stretches Li–O"}, {"frequency_cm-1": 599, "symmetry": "B3u (∥ a)", "relative_intensity": 0, "raman_active": false, "kinetic_energy": "Li 92%", "motion": "stretches Li–O"}, {"frequency_cm-1": 601, "symmetry": "Ag", "relative_intensity": null, "raman_active": true, "kinetic_energy": "O 70%, Li 29%"}, {"frequency_cm-1": 614, "symmetry": "B1u (∥ c)", "relative_intensity": 0, "raman_active": false, "kinetic_energy": "Li 61%, O 38%"}, {"frequency_cm-1": 648, "symmetry": "Ag", "relative_intensity": null, "raman_active": true, "kinetic_energy": "Li 59%, O 41%", "motion": "stretches Li–O"}, {"frequency_cm-1": 664, "symmetry": "B1u (∥ c)", "relative_intensity": 2, "raman_active": false, "kinetic_energy": "Li 77%, O 23%", "motion": "stretches Li–O"}]}, "structure": {"cell": {"a": 7.323, "b": 7.994, "c": 12.95}, "sites": [["Cs", "4e", 0.2665, 0, 0], ["Li", "4g", 0, 0.3432, 0], ["Li", "8l", 0, 0.3543, 0.2683], ["Li", "16o", 0.2273, 0.3451, 0.1352], ["Pb", "2c", 0.5, 0.5, 0], ["Pb", "4i", 0, 0, 0.2298], ["O", "4f", 0.2056, 0.5, 0], ["O", "8l", 0, 0.1847, 0.3722], ["O", "8l", 0, 0.2208, 0.1318], ["O", "8m", 0.2908, 0, 0.2506]], "relaxed_in": "r²SCAN", "starting_structure": "a calculated one from the Materials Cloud three-dimensional crystals database, as copied in the data set Massive Atomic Diversity"}, "ground_state": {"method": "r²SCAN", "program": "dft", "energy_above_hull_meV_per_atom": 0, "magnetic_order": "none"}, "notes_on_the_results": {"notes": ["The second strongest line, at 534 cm⁻¹, is 89% as strong as the strongest, so a small error could make them change places.", "The Born charges, as means over directions and each element's atoms, are 1.33 for Cs, 1.03 for Li, 3.56 for Pb and −1.98 for O. A line's dipole needn't follow from the mean Born charges, since their principal values run from 0.68 to 1.29 for Li, from 2.71 to 4.62 for Pb and from −2.57 to −1.50 for O."]}, "run_times": {"this_property": ["r²SCAN DFPT Γ-point phonons, permittivity and Born charges with their ground state (33 atoms, 48 k-points, further k-points of its own for the field's response): 73 s on 16 vCPUs (Intel Xeon)."]}}